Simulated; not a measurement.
{"title": "HF breaking the Ge–Si back bond of (*Si)₂GeF₂, on Si₀.₅Ge₀.₅(100)-(2×1), with one F on each dimer atom (after 1 F₂), at site 3", "sort": "cleavage of a back bond", "process": "chemical etching, by neutral molecules or atoms in a vacuum, with no ions, light or solvent", "equation": "(*Si)₂GeF₂ + HF(g) → (*Si)GeF₃ + *SiH", "notation": "A star marks an atom that is bound to the rest of the solid, a dot a dangling bond, and (g) one molecule or atom in the gas.", "surface": "Si₀.₅Ge₀.₅(100)-(2×1), with one F on each dimer atom. It was made from the H-ended face, with F in place of each H. The surface had already been through (*Si)₂(*SiF)GeF + F₂(g) → (*Si)₂GeF₂ + *SiF₂. Each earlier step gave the lowest such product that a search found, whatever its barrier.", "molecules": ["HF, hydrogen fluoride"], "series": [{"series": "A molecule breaks one of a surface atom's bonds (the proton's relay: none; the surface: Si₀.₅Ge₀.₅(100)-(2×1), with one F on each dimer atom; the site: 3; the bond: to *Si (a back bond); the atom's end groups: F₂; the atom's bonds to the solid: 2; the earlier steps: 1 × F₂)", "what_changes": "the etchant", "here": "HF"}, {"series": "A molecule breaks one of a surface atom's bonds (the etchant: HF; the proton's relay: none; the atom's end groups: F₂; the atom's bonds to the solid: 2; the earlier steps: 1 × F₂; the kind of bond: one to the solid)", "what_changes": "the surface and its site, and where an atom has unlike bonds the one that breaks", "here": "Si₀.₅Ge₀.₅(100)-(2×1), with one F on each dimer atom; site 3; (*Si)₂GeF₂; bond to *Si (a back bond)"}, {"series": "A molecule breaks one of a surface atom's bonds (the etchant: HF; the proton's relay: none; the surface: Si₀.₅Ge₀.₅(100)-(2×1), with one F on each dimer atom; the site: 3; the atom's end groups at first: F; the kind of bond: one to the solid; the earlier steps' gas: F₂)", "what_changes": "the number of earlier steps on that atom, and where an atom has unlike bonds the one that breaks", "here": "1, (*Si)₂GeF₂, bond to *Si (a back bond)"}, {"series": "A molecule breaks one of a surface atom's bonds (the etchant: HX; the proton's relay: none; the surface: Si₀.₅Ge₀.₅(100)-(2×1), with one X on each dimer atom; the site: atom 50, (*Si)₂GeX₂; the bond: to *Si (a back bond); the atom's end groups: X₂; the atom's bonds to the solid: 2; the earlier steps: 1 × X₂)", "what_changes": "the halogen X", "here": "F"}], "method": {"slab": "The slab was cut from the bulk crystal, with 7 atomic layers and an H-capped back. The lowest 2 layers and their H are held. For this record DFT relaxed all but the 32 held atoms of the slab's 82 (Ge₂₈Si₂₈H₁₆F₁₀), in a periodic cell of 11.07 by 11.07 Å at 90° (1.22 nm²) that is 25 Å high.", "dft": "Plane-wave PAW DFT, with a cutoff of 570 eV (around which the plane waves fade out), a 2×2 mesh of k-points shifted from Γ by 0.5 and 0.5 of a step, Gaussian smearing of 0.01 eV and a dipole correction. Each gas is one molecule in a box, at the same cutoff. Structures were converged on r²SCAN+rVV10's own forces, to 0.03 eV/Å unless a doubt says otherwise, by our optimiser, in which a learned potential only chooses the next point. Each energy is then a single point with a search for lower electronic states, magnetic ones included. The values in HSE06-D3(BJ), rev-vdW-DF2, RPBE and ωB97M-V are such single points on r²SCAN+rVV10's structures, and not those methods' own minima or saddles. RPBE has no dispersion term, so can put a state that dispersion binds, as it does a large adsorbed molecule, far too high.", "search": "Paths were searched with the potential PET-MAD (PET-MAD-S 1.6, learned from r²SCAN without spin), with D3(BJ) added. From 2 choices of reacting atoms it relaxed 97 poses with the bonds half made, tried to climb from 3 of them to saddles, and drove the bonds from 10 other starts, and found 13 paths, repeats included. 3 of the lowest paths were then tried in DFT. The record gives one that runs downhill from the gas if there is one, and otherwise the lowest, preferring those without side reactions. Each saddle has a negative curvature in DFT, and was followed down on both sides. A lower path, or another reaction altogether, may exist. Any barrier between the gas and the path's start wasn't searched for in DFT. Beside those counts, a second search from 22 new starts, with another learned potential, offered DFT two further paths. The path that is given came from it. The lowest product was also sought by a second search, from new starts.", "clusters": "A value “on a cluster” is the slab's in ωB97M-V, plus the named method's less ωB97M-V's on H13F3GeSi5, which is cut from each structure around the reacting atoms, with H on its 12 cut bonds. A gas is its own cluster. Those runs are the DFT code's, all-electron and scalar-relativistic, with the functionals in x2c-TZVPPall with added diffuse functions, and with no counterpoise correction. CCSD(T) is on restricted Hartree–Fock orbitals, with a frozen core and frozen natural orbitals, in x2c-TZVPPall, and MP2 adds the step to x2c-QZVPPall with diffuse functions, without extrapolating. Whatever the cluster leaves out, such as most of a molecule's binding by dispersion, stays the hybrid's. As a test of the cut, the change from r²SCAN+rVV10 to ωB97M-V in the barrier differs by 0.02 eV between cluster and slab, or 1% of that value.", "zero_point_terms": "They are harmonic, from the vibrations of 10 atoms at and around the reacting bonds, with all the others held.", "warnings": "The optimiser's points go through the program's interface for dynamics, which can warn of a trajectory's energy whenever the search jumps to an unrelated structure. A real change of electronic state at a given structure shows against its single point, and is then listed as a doubt."}, "known_errors": ["Where 17 saddles from the same search were set against experiments, mostly for small molecules on silicon and metals, r²SCAN+rVV10's energy from the gas was off by 0.38 eV on average (70% of their mean size), and too low in 16. Against seven measured activation energies of eliminations from silanes, halodisilanes and germanes in the gas, r²SCAN+rVV10 with zero-point terms was off by 0.18 eV on average (8%), and missed our mark on the changes between like reactions (0.28 eV off, or about 100% of their mean size). On those molecules ωB97M-V (7%) and CCSD(T) (5%) met our marks. The highest step of one atom's removal didn't predict the measured activation energies of eight whole etches of Si and SiO₂, and missed our mark. Three of those, all by halogens or their atoms, had a stage for which no path to a stable product was found, and the other five were off by 0.8 eV on average (about 80%).", "In a random 44 steps with a whole barrier, a harder search from another seed moved that by a mean 0.04 eV (3%), and lowered no highest saddle by over 0.05 eV, but in two it found only a barrier 0.3 or 0.5 eV (5 or 48%) higher. Of eight with a partial or stray path, it lowered one by 1.05 eV (75% of those barriers' mean). Of 11 with no barrier, it gave a saddle in one. ", "Energies are electronic ones, extrapolated to no smearing, with no zero-point, thermal or entropy terms and no spin–orbit coupling. They hold for this slab and coverage, and the slab's size wasn't varied for this case.", "A surface that earlier steps prepared may not be in its lowest form. "], "doubts": ["The alloy is one random arrangement, with each layer half Ge and every dimer Si–Ge, whereas Ge gathers at a real face."], "reacting_bonds": {"mechanism_searched": "The reacting Ge atom gains F, and the Si atom from which it parts gains H.", "site_and_mechanism": "directly", "bonds_to_form": ["Ge50–F83", "Si42–H84"], "bonds_to_break": ["F83–H84", "Ge50–Si42"]}, "outcome": "One saddle was found on the path.", "values": [{"quantity": "barrier", "definition": "The energy of the saddle less that of the path's start.", "eV": {"r²SCAN+rVV10": 1.9, "CCSD(T) on a cluster": 2.33, "HSE06-D3(BJ)": 2.05, "rev-vdW-DF2": 1.86, "RPBE": 1.79, "ωB97M-V": 2.22}, "agreement": "The slab's 4 methods with dispersion span 0.36 eV, or 19% of r²SCAN+rVV10's value.", "zero_point_term_to_add_eV": {"r²SCAN+rVV10": -0.14}}, {"quantity": "saddle's energy from the gas", "definition": "The energy of the saddle less that of the reactants apart. It's negative where the saddle lies below the gas's level.", "eV": {"r²SCAN+rVV10": 1.35, "CCSD(T) on a cluster": 1.82, "HSE06-D3(BJ)": 1.63, "rev-vdW-DF2": 1.41, "RPBE": 1.76, "ωB97M-V": 1.68}, "agreement": "The slab's 4 methods with dispersion agree on the sign, and span 0.33 eV, or 24% of r²SCAN+rVV10's value. RPBE, without dispersion, has the same sign as r²SCAN+rVV10.", "zero_point_term_to_add_eV": {"r²SCAN+rVV10": -0.07}}, {"quantity": "reverse barrier", "definition": "The energy of the saddle less that of the path's end.", "eV": {"r²SCAN+rVV10": 1.67, "CCSD(T) on a cluster": 2.06, "HSE06-D3(BJ)": 1.71, "rev-vdW-DF2": 1.59, "RPBE": 1.61, "ωB97M-V": 1.99}, "agreement": "The slab's 4 methods with dispersion span 0.40 eV, or 24% of r²SCAN+rVV10's value.", "zero_point_term_to_add_eV": {"r²SCAN+rVV10": -0.09}}, {"quantity": "adsorption energy", "definition": "The energy of the path's start less that of the reactants apart. It's negative where the gas binds, before it reacts. Only places near the reacting sites were searched.", "eV": {"r²SCAN+rVV10": -0.55, "CCSD(T) on a cluster": -0.5, "HSE06-D3(BJ)": -0.42, "rev-vdW-DF2": -0.45, "RPBE": -0.03, "ωB97M-V": -0.54}, "agreement": "The slab's 4 methods with dispersion agree on the sign, and span 0.13 eV, or 24% of r²SCAN+rVV10's value.", "zero_point_term_to_add_eV": {"r²SCAN+rVV10": 0.08}}, {"quantity": "reaction energy", "definition": "The energy of the path's end less that of the reactants apart. It's negative where the step releases energy. The product is the minimum in which this path ends, and may not be the lowest.", "eV": {"r²SCAN+rVV10": -0.32, "CCSD(T) on a cluster": -0.24, "HSE06-D3(BJ)": -0.08, "rev-vdW-DF2": -0.18, "RPBE": 0.15, "ωB97M-V": -0.31}, "agreement": "The slab's 4 methods with dispersion agree on the sign, and span 0.24 eV, or 75% of r²SCAN+rVV10's value. RPBE, without dispersion, has the opposite sign to r²SCAN+rVV10.", "zero_point_term_to_add_eV": {"r²SCAN+rVV10": 0.02}}], "rate_constants": {"about": "log₁₀ of rates in s⁻¹ over one saddle at one site, by harmonic transition-state theory. Each takes its method's energies, and r²SCAN+rVV10's quantum vibrations of the atoms that the zero-point terms cover, with those under 50 cm⁻¹ raised to that. The spread is that of the methods with dispersion. It isn't the whole error, since tunnelling, other paths, anharmonic motion and the other atoms' entropy are left out. None is given where a barrier is too low for the theory, or from a molecule that the method binds by under 3kT. They haven't been checked against measurements, and aren't rates of growth or etching.", "tables": [{"of": "From the gas over the saddle. It's for a free site and an ideal gas at 1 Torr, and holds while adsorbed molecules mostly desorb again. None is given where they would mostly fill the site.", "rates": [{"celsius": 25, "log10_per_second": {"r²SCAN+rVV10": -18.6, "CCSD(T) on a cluster": -26.6, "HSE06-D3(BJ)": -23.4, "rev-vdW-DF2": -19.6, "RPBE": -25.6, "ωB97M-V": -24.2}, "spread_in_decades": 8.0}, {"celsius": 250, "log10_per_second": {"r²SCAN+rVV10": -9.4, "CCSD(T) on a cluster": -14.0, "HSE06-D3(BJ)": -12.1, "rev-vdW-DF2": -10.0, "RPBE": -13.4, "ωB97M-V": -12.6}, "spread_in_decades": 4.6}, {"celsius": 600, "log10_per_second": {"r²SCAN+rVV10": -4.4, "CCSD(T) on a cluster": -7.1, "HSE06-D3(BJ)": -6.0, "rev-vdW-DF2": -4.7, "RPBE": -6.8, "ωB97M-V": -6.3}, "spread_in_decades": 2.7}]}, {"of": "From the path's start over the saddle. The molecule can desorb instead, so this doesn't rank gases by how readily they react.", "rates": [{"celsius": 25, "log10_per_second": {"r²SCAN+rVV10": -17.2, "CCSD(T) on a cluster": -24.4, "HSE06-D3(BJ)": -19.8, "rev-vdW-DF2": -16.5, "RPBE": null, "ωB97M-V": -22.6}, "spread_in_decades": 7.9}, {"celsius": 250, "log10_per_second": {"r²SCAN+rVV10": -4.4, "CCSD(T) on a cluster": -8.5, "HSE06-D3(BJ)": -5.9, "rev-vdW-DF2": -4.0, "RPBE": null, "ωB97M-V": -7.5}, "spread_in_decades": 4.5}, {"celsius": 600, "log10_per_second": {"r²SCAN+rVV10": 2.5, "CCSD(T) on a cluster": 0.0, "HSE06-D3(BJ)": 1.6, "rev-vdW-DF2": 2.7, "RPBE": null, "ωB97M-V": 0.6}, "spread_in_decades": 2.7}]}, {"of": "Backwards from the path's end over the saddle.", "rates": [{"celsius": 25, "log10_per_second": {"r²SCAN+rVV10": -14.2, "CCSD(T) on a cluster": -20.9, "HSE06-D3(BJ)": -15.0, "rev-vdW-DF2": -12.9, "RPBE": -13.4, "ωB97M-V": -19.7}, "spread_in_decades": 8.0}, {"celsius": 250, "log10_per_second": {"r²SCAN+rVV10": -2.6, "CCSD(T) on a cluster": -6.4, "HSE06-D3(BJ)": -3.1, "rev-vdW-DF2": -1.9, "RPBE": -2.1, "ωB97M-V": -5.7}, "spread_in_decades": 4.5}, {"celsius": 600, "log10_per_second": {"r²SCAN+rVV10": 3.6, "CCSD(T) on a cluster": 1.3, "HSE06-D3(BJ)": 3.3, "rev-vdW-DF2": 4.1, "RPBE": 3.9, "ωB97M-V": 1.7}, "spread_in_decades": 2.8}]}]}, "notes": ["A separate search over sites and conformers found no product of this equation alone that lies more than 0.05 eV below this path's.", "HSE06-D3(BJ)'s values are less sure, since the program warned of the saddle (dispersion reference change)."], "states": {"about": "All of these are r²SCAN+rVV10's, unless a key names another method. An atom's number is its place in the cell, and a bonded neighbour is any atom within about 1.3 times the sum of the covalent radii, which at a saddle can be a mere contact. Energies count from the surface before the step, with any arriving gas far away. An imaginary wavenumber is from DFT's curvature along a direction that the optimiser's model gave, so its size is a lower limit. Stiff vibrations are the harmonic ones above 1300 cm⁻¹, of the atoms around the reacting bonds alone. Bader's charges are left out where their basins were doubtful, and on a slab with covalent bonds between like atoms, where their signs can mislead. Löwdin's are on another scale, and are too positive by the electrons that their orbitals miss, as their mean shows. A slab's gap and edges are those of the whole thin slab at its k-points, surface states and underside included, so they aren't the material's own. Those points omit Γ, so they can overstate even the slab's gap, and serve only to compare states. Where a molecule has no bound empty level, its LUMO is a state of its box. The dipole is the whole cell's, and is positive where its positive end is on top.", "in_order": [{"state": "the surface before the step", "is": "a minimum", "lengths_Å": {"Ge50–Si42": 2.4}, "bonded_neighbours_Å": {"Si42": "Si49 2.36, Si37 2.36, Si34 2.38, Ge50 2.40", "Ge50": "F81 1.72, F74 1.77, Si47 2.39, Si42 2.40"}, "loewdin_charges_e": {"Si42": -0.06, "Ge50": 1.04, "mean of all atoms": 0.04}, "gap_eV": {"r²SCAN+rVV10": 1.4, "HSE06-D3(BJ)": 1.83}, "band_edges_from_the_vacuum_eV": {"r²SCAN+rVV10": {"highest_filled": -7.02, "lowest_empty": -5.62}, "HSE06-D3(BJ)": {"highest_filled": -7.37, "lowest_empty": -5.55}}, "dipole_e_Å": -1.4}, {"state": "the arriving gas", "is": "a molecule of HF", "lengths_Å": {"F83–H84": 0.92}, "stiff_vibrations_per_cm": [4095], "bonded_neighbours_Å": {"F83": "H84 0.92", "H84": "F83 0.92"}, "loewdin_charges_e": {"F83": -0.46, "H84": 0.53, "mean of all atoms": 0.04}, "homo_lumo_gap_eV": {"r²SCAN+rVV10": 9.73, "HSE06-D3(BJ)": 10.74}}, {"state": "the path's start", "is": "a minimum", "energy_eV": -0.55, "lengths_Å": {"Ge50–F83": 3.28, "Si42–H84": 3.94, "F83–H84": 0.95, "Ge50–Si42": 2.4}, "stiff_vibrations_per_cm": [3527], "bonded_neighbours_Å": {"Si42": "Si49 2.36, Si37 2.37, Si34 2.39, Ge50 2.40", "Ge50": "F81 1.72, F74 1.77, Si47 2.40, Si42 2.40", "F83": "H84 0.95", "H84": "F83 0.95"}, "loewdin_charges_e": {"Si42": -0.02, "Ge50": 1.05, "F83": -0.47, "H84": 0.49, "mean of all atoms": 0.04}, "gap_eV": {"r²SCAN+rVV10": 1.4, "HSE06-D3(BJ)": 1.83}, "dipole_e_Å": -1.29}, {"state": "the saddle", "is": "a saddle", "energy_eV": 1.35, "lengths_Å": {"Ge50–F83": 1.92, "Si42–H84": 1.83, "F83–H84": 1.14, "Ge50–Si42": 3.01}, "angles_deg": {"H84–F83–Ge50": 83, "Si42–Ge50–F83": 69, "F83–H84–Si42": 164, "Ge50–Si42–H84": 43}, "imaginary_wavenumber_per_cm": 748, "stiff_vibrations_per_cm": [1306], "bonded_neighbours_Å": {"Si42": "H84 1.83, Si37 2.36, Si49 2.36, Si34 2.37", "Ge50": "F81 1.72, F74 1.75, F83 1.92, Si47 2.41", "F83": "H84 1.14, Ge50 1.92", "H84": "F83 1.14, Si42 1.83"}, "loewdin_charges_e": {"Si42": -0.19, "Ge50": 1.29, "F83": -0.36, "H84": 0.29, "mean of all atoms": 0.04}, "gap_eV": {"r²SCAN+rVV10": 1.25, "HSE06-D3(BJ)": 1.67}, "dipole_e_Å": -1.42}, {"state": "the path's end", "is": "a minimum", "energy_eV": -0.32, "lengths_Å": {"Ge50–F83": 1.7, "Si42–H84": 1.49, "F83–H84": 2.99, "Ge50–Si42": 3.72}, "stiff_vibrations_per_cm": [2165], "bonded_neighbours_Å": {"Si42": "H84 1.49, Si37 2.34, Si49 2.34, Si34 2.37", "Ge50": "F83 1.70, F81 1.73, F74 1.75, Si47 2.39", "F83": "Ge50 1.70", "H84": "Si42 1.49"}, "loewdin_charges_e": {"Si42": 0.13, "Ge50": 1.46, "F83": -0.44, "H84": -0.08, "mean of all atoms": 0.04}, "gap_eV": {"r²SCAN+rVV10": 1.52, "HSE06-D3(BJ)": 1.94}, "dipole_e_Å": -1.45}]}, "structures": {"about": "Positions in Å of the reacting groups and the atoms that hold them, with the vacuum along +z. The minima and saddles are r²SCAN+rVV10's. The slab is periodic in its plane, so two bonded atoms may be printed a cell apart.", "the path's start": "Si34 5.52 8.28 12.61; Si37 8.31 5.58 12.43; Si42 6.91 6.82 13.89; Si47 9.79 9.69 13.91; Si49 6.05 5.04 15.18; Ge50 8.15 8.45 15.14; F74 6.97 9.77 15.28; F81 8.43 8.16 16.81; F83 5.06 7.84 16.05; H84 4.29 8.05 16.56", "the saddle": "Si34 5.54 8.29 12.64; Si37 8.31 5.57 12.44; Si42 6.97 6.87 13.88; Si47 9.84 9.74 13.87; Si49 5.99 5.07 15.05; Ge50 8.48 8.81 15.63; F74 7.04 9.79 15.63; F81 9.33 9.32 17.04; F83 7.67 7.43 16.68; H84 7.33 7.05 15.67", "the path's end": "Si34 5.56 8.31 12.61; Si37 8.29 5.50 12.35; Si42 6.98 6.81 13.78; Si47 9.83 9.81 13.91; Si49 6.08 5.12 15.13; Ge50 8.43 9.56 15.83; F74 6.74 9.27 15.49; F81 8.31 11.20 16.37; F83 8.73 8.62 17.22; H84 8.08 7.47 14.54"}, "run_times": ["r²SCAN+rVV10 relaxation, with the learned potential PET-MAD choosing the steps, 10 runs (80 to 84 atoms): 42 to 462 s each on 16 vCPUs (AMD EPYC, Intel Xeon).", "r²SCAN+rVV10 single point, with a search for lower electronic states, 13 runs (80 to 84 atoms): 64 to 305 s each on 16 vCPUs (AMD EPYC, Intel Xeon).", "search for the lowest product with the learned potential PET-MAD and D3(BJ), 2 runs (82 to 84 atoms): 212 to 257 s each on 16 vCPUs (AMD EPYC).", "r²SCAN+rVV10 relaxation of a molecule in the DFT code, with the learned potential PET-MAD choosing the steps, 2 runs (2 atoms): 11 to 16 s each on 8 vCPUs (AMD EPYC).", "r²SCAN+rVV10 single point of a molecule in the DFT code, with a search for lower electronic states, 2 runs (2 atoms): 17 to 18 s each on 8 vCPUs (AMD EPYC).", "relaxations with the learned potential PET-MAD and D3(BJ) (82 atoms): 176 s on 8 vCPUs (Intel Xeon).", "search for the step's paths with the learned potential PET-MAD and D3(BJ) (84 atoms): 545 s on 16 vCPUs (AMD EPYC).", "starts for a second search with the learned potential PET-MAD and D3(BJ) (84 atoms): 299 s on 8 vCPUs (AMD EPYC).", "searches for saddles and their ends with a learned potential, and not DFT (84 atoms): 29 s on one shared H100.", "single points on a second search's paths with the learned potential PET-MAD and D3(BJ) (84 atoms): 69 s on 4 vCPUs (Intel Xeon).", "r²SCAN+rVV10 search for saddles and their ends in the DFT code, with the learned potential PET-MAD choosing the steps (84 atoms): 785 s on 16 vCPUs (AMD EPYC).", "first guesses at the step's saddles with the learned potential PET-MAD and D3(BJ) (84 atoms): 153 s on 16 vCPUs (Intel Xeon).", "relaxations with a learned potential, and not DFT (84 atoms): 35 s on one shared H100.", "checks of the proposed structures with the learned potential PET-MAD and D3(BJ) (84 atoms): 15 s on 8 vCPUs (AMD EPYC).", "rev-vdW-DF2 single point of a molecule in the DFT code, with a search for lower electronic states (2 atoms): 9 s on 8 vCPUs (AMD EPYC).", "RPBE single point of a molecule in the DFT code, with a search for lower electronic states (2 atoms): 6 s on 8 vCPUs (AMD EPYC).", "HSE06-D3(BJ) single point of a molecule in the DFT code, with a search for lower electronic states (2 atoms): 12 s on 8 vCPUs (AMD EPYC).", "ωB97M-V single point of a molecule in the DFT code, with a search for lower electronic states (2 atoms): 30 s on 8 vCPUs (AMD EPYC).", "rev-vdW-DF2 single point, with a search for lower electronic states (82 atoms): 96 s on 16 vCPUs (AMD EPYC).", "RPBE single point, with a search for lower electronic states (82 atoms): 78 s on 16 vCPUs (Intel Xeon).", "HSE06-D3(BJ) single point, with a search for lower electronic states (82 atoms): 19 s on one H200.", "ωB97M-V single point, with a search for lower electronic states (82 atoms): 52 s on one H200.", "rev-vdW-DF2 single points on 3 structures in the DFT code, with a search for lower electronic states (84 atoms): 229 s on 16 vCPUs (AMD EPYC).", "RPBE single points on 3 structures in the DFT code, with a search for lower electronic states (84 atoms): 227 s on 16 vCPUs (Intel Xeon).", "HSE06-D3(BJ) single points on 3 structures in the DFT code, with a search for lower electronic states (84 atoms): 54 s on one H200.", "ωB97M-V single points on 3 structures in the DFT code, with a search for lower electronic states (84 atoms): 160 s on one H200.", "r²SCAN+rVV10 force constants by finite differences in the DFT code, 4 runs (82 to 84 atoms): 726 to 904 s each on 16 vCPUs (AMD EPYC, Intel Xeon).", "r²SCAN+rVV10 force constants by finite differences in the DFT code (2 atoms): 25 s on 8 vCPUs (AMD EPYC).", "single points of a molecule or a capped cluster in HSE06-D3(BJ), ωB97M-V, r²SCAN+rVV10, in a triple-zeta basis, in the DFT code, 5 runs (2 to 22 atoms): 3 to 40 s each on 8 vCPUs (AMD EPYC, Intel Xeon).", "CCSD(T) of a molecule or a capped cluster in a triple-zeta basis, with MP2 in a quadruple-zeta one, in the DFT code (20 atoms): 219 s on 16 vCPUs (Intel Xeon).", "CCSD(T) of a molecule or a capped cluster in a triple-zeta basis, with MP2 in a quadruple-zeta one, in the DFT code (2 atoms): 4 s on 8 vCPUs (AMD EPYC).", "CCSD(T) of a molecule or a capped cluster in a triple-zeta basis, with MP2 in a quadruple-zeta one, in the DFT code, 3 runs (22 atoms): 59 to 74 s each on 32 vCPUs (AMD EPYC)."]}